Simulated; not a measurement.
{"formula": "Y3GaS6", "space_group": "Cmc2_1", "property": "point defect", "of": {"defect": "Mg on Ga's site"}, "method": {"name": "DD-RSH-CAM supercell at one k-point, with the atoms held where r²SCAN left them after a search in PBEsol, and corrected for its size", "program": "VASP 6.6.1, with our DFT code for the band gap and the permittivities, and pydefect 0.10.1 for the correction", "known_error": "Four deep acceptors' levels were 0.4 to 1.2 eV deeper than measured."}, "notes": ["Charges from +1 to −1 were calculated, in a supercell of 60 atoms whose images lie 10.7 Å apart. There, at one mean-value k-point, away from Γ, VASP relaxed ten defect structures with PBEsol, and then, with r²SCAN, the best at each charge that the defect held. A relaxation stops, often at its first step in the second functional, once it is predicted to gain under 4 meV more in the first or 8 meV in the second, and that gain is counted. One that runs out of steps may have up to 50 meV left. The size correction (after Kumagai and Oba) uses a static permittivity of 12.3 to 13.3 by axis.", "VASP then ran DD-RSH-CAM on four of the defect's structures and on the perfect cell, with the atoms held. Those are the states that were stable in r²SCAN or might become so, and the hybrid hasn't tested any other charge. The valence-band top is the perfect cell's highest level, moved by r²SCAN's step from its k-point to the true top, and the gap of 3.5 eV is DD-RSH-CAM's by our DFT code. DD-RSH-CAM's share of exact exchange falls from 100% at short range to 17% at long range, which is the inverse of the crystal's electronic permittivity, and is half way between at 0.4 Å.", "This Mg has no valence electron left to give once the defect's charge is −1, so at +1 the further holes are on the host's atoms. Only the nearest neighbours are listed, so longer bonds may be left out.", "The remaining notes are on the crystal's structure and ground state.", "The gap in r²SCAN is typically 20 to 30% too narrow, by our tests."], "caution": "Some of these results are doubtful; see the notes after them.", "values": {"host_band_gap_eV": 3.54, "stable_charges": null, "transition_levels": [{"charges": "+1/-1", "above_valence_band_eV": null, "below_conduction_band_eV": null}]}, "structure": {"cell": {"a": 10.694, "b": 13.287, "c": 6.451}, "sites": [["Y", "4a", 0, 0.0984, 0], ["Y", "8b", 0.185, 0.4002, 0.0875], ["Ga", "4a", 0, 0.2996, 0.6251], ["S", "4a", 0, 0.2832, 0.2758], ["S", "4a", 0, 0.459, 0.7691], ["S", "8b", 0.1626, 0.03, 0.2928], ["S", "8b", 0.1647, 0.2331, 0.8025]], "relaxed_in": "r²SCAN", "starting_structure": "a calculated one from the Materials Project"}, "ground_state": {"method": "r²SCAN", "program": "our DFT code", "energy_above_hull_meV_per_atom": 0, "magnetic_order": "none"}, "notes_on_the_results": {"notes": ["The study in r²SCAN has these doubts. A hole traps itself beside it by 0.42 eV, and in the perfect crystal by perhaps 0.28 eV, so the defect hardly binds it, and the energy and levels at a charge of 0 aren't counted. The hybrid ran only on its structures, so a level beside a charge of 0 isn't settled here either.", "As the Fermi level rises through the gap, the defect's charge seems to go from +1 to −1. (+1/−1) isn't settled, and came out 0.62 eV above the valence-band top and 2.91 eV below the conduction-band bottom. It takes more than one electron at once (negative U), and there the charge 0 lies 0.17 eV higher.", "Counting from the valence-band top, the study from r²SCAN's energies, in HSE06's gap of 3.1 eV, has (+1/0) unsettled at 0.14 eV; (0/−1) at 0.42 eV. That puts (0/−1) 2.67 eV below HSE06's conduction-band bottom. That study's energy at a charge of 0 isn't plain r²SCAN's, whose self-interaction tends to spread a carrier. The trapped hole's energy is taken from its orbital, as calculated in the same structure without that carrier. Not all of that study's levels are settled.", "At a charge of −1, it has 4 S at 2.39 to 2.44 Å, where Ga had 4 S at 2.26 to 2.31 Å. At a charge of +1, it has 4 S at 2.35 to 2.43 Å, where Ga had 4 S at 2.26 to 2.31 Å, and lies 0.3 Å off the site, and one S atom has moved 1.0 Å off its site, and two S have formed a bond of 2.13 Å.", "With self-interaction taken out, the study in r²SCAN traps a hole 0.42 eV from the valence-band top, at a charge of 0. Methods can differ by half an eV or more on such a carrier, even on one structure."]}, "run_times": {"this_property": ["Our DFT code, r²SCAN DFPT permittivity and Born charges with their ground state (20 atoms, 48 k-points, further k-points of its own for the field's response): 32 s on 16 vCPUs (AMD EPYC).", "Our DFT code, RPA@r²SCAN dielectric matrix at one q-point with its ground state (20 atoms, 2 k-points, 1,912 empty bands, 150 eV screening cutoff): 84 s on 16 vCPUs (AMD EPYC).", "Our DFT code, DD-RSH-CAM single point (20 atoms, 36 k-points): 1.8 min on 32 vCPUs (AMD EPYC).", "Our DFT code, DD-RSH-CAM's screened stand-in single point with band energies (20 atoms, 36 k-points, bands at 3 k-points): 2.5 min on 32 vCPUs (AMD EPYC).", "Our DFT code, r²SCAN single point (20 atoms, 24 k-points): 18 s on 4 vCPUs (AMD EPYC).", "Our DFT code, HSE06 single point with band energies (20 atoms, 36 k-points, bands at 3 k-points): 2.4 min on 32 vCPUs (AMD EPYC).", "Our DFT code, r²SCAN single point with band energies (20 atoms, 54 k-points, bands at 4 k-points): 39 s on 4 vCPUs (AMD EPYC).", "Our DFT code, r²SCAN DFPT Γ-point phonons, permittivity and Born charges with their ground state (20 atoms, 48 k-points, further k-points of its own for the field's response): 91 s on 16 vCPUs (AMD EPYC).", "pydefect, finite-size charge corrections, 16 runs: 2 to 3 s each on 4 vCPUs (AMD EPYC), summing to 40 s.", "Its runs, timed or not, include those on the perfect crystal, and the semilocal search for the defect's structures."]}}